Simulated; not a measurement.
{"material": "amorphous ZrO₂ on Ga₂AsP", "family": "amorphous insulators on silicon, germanium and other cubic channels", "design": {"channel": "Ga2AsP", "host": "Zr", "guest": "Zr", "share": 0.3, "nitrogen": 0}, "what": "band alignment of amorphous ZrO₂ and Ga₂AsP(001), as the mean of 10 stacks", "method": "A stack is periodic, with two abrupt interfaces on Ga₂AsP(001), and has no native oxide, interlayer, hydrogen or fixed charge. Both of the channel's faces end in Ga. The insulator has just enough extra anions to take the electrons of the faces' cut bonds. The channel is an unstrained, ordered cell of eight atoms, and not a random alloy. The insulator was melted and quenched between the faces by the learned potential PET-MAD, with every mass set to 25 u, under restraints that keep the channel whole, its back bonds free of anions, the anions apart and the film unpolarised. Then r²SCAN relaxed it for up to about eight steps at one k-point, with the channel's inner planes held, and lined up the two sides by the potentials at their atoms. The insulator's edges are medians over 6 cells of the glass alone, which PET-MAD quenched and r²SCAN relaxed. They are from PBE0 with 1/ε∞ of exact exchange, in one snapshot of PET-MAD's zero-point and 300 K vibrations. The channel's edges are HSE06's at r²SCAN's lattice, with the valence edge raised as spin–orbit coupling raises r²SCAN's. The code is our DFT code, but for the channel's lattice and spin–orbit shift and the glass's ε∞, which are VASP's. The optical permittivity is from r²SCAN in VASP.", "check_against_measurements": {"summary": "This method failed its check, against internal photoemission from one group on 12 channels and photoemission from seven groups on silicon. Between channels, a change in the insulator's conduction edge over the channel's valence edge was 0.68 eV off (root mean square), where 0.5 was allowed and predicting no change gives 0.70. A change of insulator was 0.69 eV off for electrons, against 0.64, and 0.87 for holes, against 0.92. Without silica, both were about twice as far off as predicting no change. Against internal photoemission, the conduction edges of insulators other than silica lay 0.5 eV too low on silicon, on average, and 0.5 eV too high on germanium. Barriers for holes were 0.7 eV too high on average, and Al₂O₃'s and HfO₂'s on silicon 0.9 to 2.3 eV too high. Nine of the alloy channels weren't compared, SiGe among them. The channel's gap, which the barrier for electrons subtracts, is unchecked, as are the density, the permittivity and the bonds.", "properties": {}}, "caveats": ["The potential feels no long-range field, and it sets where the ions near the interface end up, and so the interface's dipole. Melting eight pairs again in r²SCAN moved their mean barriers by up to 0.7 eV, and the standard errors leave that out.", "A stack has a gap if r²SCAN gives it over 0.3 eV at its one k-point. The others are averaged in, and the mean is unsound if they are the majority.", "By our own rule, a cell is partly crystallised if its cations' strongest Bragg peak is over half a perfect crystal's. Glassy ones have 0.15 to 0.4 of it, and some lie between.", "The hybrid's gaps of these glasses can miss those of real films by about 2 eV either way. Silica's is 9.9 eV against a measured 8.9 (Afanas'ev and Stesmans, 2000)."], "percent_of_stacks_with_a_gap": 100.0, "channel_gap_ev": 1.815, "values": {"electron_barrier_ev": 1.178, "hole_barrier_ev": 2.454, "insulator_gap_ev": 5.448, "density_g_cm3": 5.262, "optical_permittivity": 4.525}, "standard_errors_of_sampling": {"electron_barrier_ev": 0.065, "hole_barrier_ev": 0.062, "insulator_gap_ev": 0.046, "density_g_cm3": 0.034, "optical_permittivity": 0.04}, "standard_deviation_between_stacks_ev": 0.176, "with_the_glass_edges_from": {"r2scan": {"electron_barrier_ev": 0.752, "hole_barrier_ev": 1.693}, "hse06": {"electron_barrier_ev": 1.113, "hole_barrier_ev": 2.405}, "dielectric_dependent_pbe0_at_rest": {"electron_barrier_ev": 1.391, "hole_barrier_ev": 2.634}}, "partly_crystallised_but_counted_with_the_rest": {"stacks": "0 of 10", "cells_of_the_glass": "0 of 6"}, "definitions": "The barrier for holes is the channel's valence edge less the insulator's, and that for electrons is the insulator's conduction edge less the channel's. By our own rule, the glass's valence edge passes over one filled level for every 20 anions, which in oxides usually puts it 0.2 to 0.7 eV under the highest, and with nitrogen can put it further. Its conduction edge passes over up to as many empty levels that are spread over fewer than ten atoms.", "run_times": ["r²SCAN and HSE06 on the channel's crystal in our DFT code (8 atoms): 49 s on 16 vCPUs (AMD EPYC).", "melt, quench and vibrations of the glass with PET-MAD, 6 runs (99 atoms): 888 to 1,535 s each on 4 vCPUs (AMD EPYC, Intel Xeon).", "r²SCAN relaxation of the glass in our DFT code, 6 runs (99 atoms): 70 to 394 s each on 16 vCPUs (AMD EPYC, Intel Xeon).", "levels of the glass in our DFT code, once with HSE06 and twice with dielectric-dependent PBE0, 6 runs (99 atoms): 195 to 486 s each on 16 vCPUs (AMD EPYC, Intel Xeon).", "melt and quench of the insulator on the channel with PET-MAD, 10 runs (220 atoms): 690 to 1,530 s each on 16 vCPUs (AMD EPYC, Intel Xeon).", "r²SCAN relaxation of the stack in our DFT code, 10 runs (220 atoms): 178 to 397 s each on 16 vCPUs (AMD EPYC, Intel Xeon)."]}